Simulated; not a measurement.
{"formula": "SrCu2Ge2", "space_group": "I4/mmm", "property": "plasma frequency and Fermi velocity", "method": {"name": "r²SCAN", "program": "The DFT code and BoltzTraP2 26.3.1", "known_error": "In our tests on 28 metals, its plasma frequencies missed the measured ones by 13% in the median and were mostly too high, most of all in the magnets Fe and FeSn, at 1.7 and 2.6 times the measured."}, "notes": ["BoltzTraP2 interpolated the bands from 210 irreducible k-points. The sums over the Fermi surface are at 300 K, without spin–orbit coupling. The plasma frequency is Drude's, unscreened. All electrons are taken to have one mean free path λ, which isn't calculated. Correlations that make electrons heavier are left out."], "structure": {"cell": {"a": 4.251, "c": 10.199}, "sites": [["Sr", "2a", 0, 0, 0], ["Cu", "4d", 0, 0.5, 0.25], ["Ge", "4e", 0, 0, 0.3729]], "relaxed_in": "r²SCAN", "starting_structure": "a calculated one from the Materials Project"}, "values": {"plasma_frequency_eV": 5.86, "rms_fermi_velocity_1e5_m_per_s": 8.95, "resistivity_times_mean_free_path_1e-16_ohm_m2": 13.0, "lowest_plasma_frequency_eV": 5.36, "highest_plasma_frequency_eV": 6.76, "resistivity_times_mean_free_path_along_best_axis_1e-16_ohm_m2": 10.6, "resistivity_times_mean_free_path_along_worst_axis_1e-16_ohm_m2": 14.7}, "ground_state": {"method": "r²SCAN", "program": "dft", "energy_above_hull_meV_per_atom": 0, "magnetic_order": "none"}, "notes_on_the_results": {"notes": ["The plasma frequency is 5.36 eV in the ab plane and 6.76 along c, with a root mean square of 5.86.", "The resistivity times λ is 14.7 × 10⁻¹⁶ Ω m² in the ab plane and 10.6 along c, with a harmonic mean of 13.0."]}, "run_times": {"this_property": ["r²SCAN single point with band energies, 3 runs (5 atoms, 512 k-points): from 12 s (bands at 89 k-points) to 21 s (bands at 320 k-points) on 4 vCPUs (AMD EPYC), summing to 51 s.", "BoltzTraP2, band interpolation and Boltzmann transport, 2 runs (5 atoms, 3 bands): 8 s (210 irreducible k-points) and 9 s (89 irreducible k-points) on 4 vCPUs (AMD EPYC).", "Together these used 4.5 vCPU-minutes."]}}